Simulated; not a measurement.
{"formula": "C3H6N4O", "space_group": "P2_1/c", "property": "refractive index and optical absorption", "method": {"name": "r²SCAN+rVV10 by independent particles, moved to HSE06's gap, without excitons, local fields, phonons or spin–orbit coupling", "program": "dft", "known_error": "In our tests on three crystals of molecules or rare-gas atoms the refractive index was 6 to 9% too high, partly because their relaxed cells are denser than the measured ones."}, "notes": ["Local fields, which are strong in a molecule or a molecular ion, would lower the index most along its bonds, and can halve the birefringence, though they hardly changed a carbonate's.", "The onsets rest on HSE06's gap, which is too narrow in such crystals, and leave out excitons, which lower a real edge and so take back much of that error, or reverse it. In our two tests, that gap lay 0.3 and 0.4 eV above the measured edge of absorption.", "Coordinates of k are in the reciprocal axes of the conventional cell.", "The remaining notes are on the crystal's structure and ground state.", "In a crystal of molecules, the gap in r²SCAN+rVV10 was typically 35 to 45% narrower than by G₀W₀ in our tests."], "values": {"refractive_index_at_long_wavelengths": 1.63, "electronic_permittivity": 2.64, "refractive_index_at_589_nm": 1.64, "refractive_index_at_589_nm_by_polarisation": {"along b": 1.58, "at 48° from c": 1.64, "at 17° from a": 1.7}, "birefringence_at_long_wavelengths": 0.111, "birefringence_at_589_nm": 0.116, "abbe_number": 54, "onset_of_direct_absorption_at_1_per_μm_eV": 6.32, "onset_above_band_gap_eV": 0.1, "onset_of_direct_absorption_at_10_per_μm_eV": 6.97, "direct_absorption_at_589_nm_per_μm": 0, "efficiency_of_an_ideal_solar_cell_0.5_μm_thick_by_direct_absorption_percent": 0.0}, "structure": {"cell": {"a": 7.579, "b": 8.639, "c": 8.764, "beta": 121.33}, "sites": [["C", "4e", 0.0098, 0.0434, 0.2447], ["C", "4e", 0.2023, 0.5557, 0.8339], ["C", "4e", 0.3114, 0.0895, 0.8], ["H", "4e", 0.0101, 0.1207, 0.1466], ["H", "4e", 0.0029, 0.6107, 0.156], ["H", "4e", 0.1989, 0.6382, 0.737], ["H", "4e", 0.3309, 0.7034, 0.031], ["H", "4e", 0.3054, 0.0447, 0.6823], ["H", "4e", 0.3357, 0.0205, 0.3761], ["O", "4e", 0.2115, 0.6324, 0.9808], ["N", "4e", 0.1754, 0.0521, 0.8472], ["N", "4e", 0.23, 0.1235, 1.0018], ["N", "4e", 0.3955, 0.2012, 0.0464], ["N", "4e", 0.4504, 0.1824, 0.9234]], "relaxed_in": "r²SCAN+rVV10", "starting_structure": "a measured one from the Crystallography Open Database"}, "ground_state": {"method": "r²SCAN+rVV10", "program": "dft", "energy_above_hull_meV_per_atom": 299, "magnetic_order": "none"}, "notes_on_the_results": {"notes": ["Every transition is moved up by 1.43 eV, which makes the least direct gap 6.26 eV, as in HSE06. The band gap in HSE06 is 6.22 eV, and without phonons nothing is absorbed between the two.", "The transition across r²SCAN+rVV10's least direct gap, at a point near k = (0.07, 0, −0.31), is forbidden or nearly so: its Kane energy 2|p|²/m is under 0.01 eV. The first transition at that point whose mean Kane energy is 1 eV or more lies 1.26 eV higher.", "The polarisations' onsets lie close together: their spread, from where one reaches 1 per μm to where all do, is 0.05 eV.", "Up to 13 eV, the mean ε₂, smoothed by 0.1 eV, has peaks of 0.25 at 6.5 eV, 3.9 at 7.9 eV, 3.1 at 8.7 eV and 0.74 at 9.5 eV.", "The remaining notes are on the crystal's structure and ground state.", "Its volume ends 8% smaller and its cell's b ends 6% shorter than in the measured structure from which it began. The calculation leaves out thermal and zero-point expansion."]}, "run_times": {"this_property": ["HSE06 single point with band energies (56 atoms, 20 k-points, bands at 8 k-points): 25 s on 16 vCPUs (AMD EPYC).", "r²SCAN+rVV10 single point with independent-particle optics (56 atoms, 40 k-points, 214 bands, k·p interpolation between the k-points): 29 s on 16 vCPUs (AMD EPYC).", "r²SCAN+rVV10 single point with independent-particle optics (56 atoms, 40 k-points, 1 k-point for the optics, 87 empty bands): 18 s on 16 vCPUs (AMD EPYC).", "Together these used 19 vCPU-minutes."]}}